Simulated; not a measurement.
{"series": "Wet etching by water, with 2 further water molecules: Si–OSiH₃, with OH or CH₃ on the centre", "what_changes": "the number of CH₃ groups on the centre", "about": "These values are gathered from the members' own records, and the series may have further members that aren't given here. A pair of members is compared in the methods that have both. The methods disagree on it if two put it in opposite orders, each by more than any stated margin, and it's otherwise too close to tell if one is within that margin. Signs are counted likewise. A percentage is null where the mean size is within the margin. Agreement between methods doesn't show that they're right.", "quantities": [{"quantity": "the free-energy barrier at 25 °C, in kJ/mol, as the largest rise from the separate reactants, their complex or an intermediate", "methods_and_checks": ["Each cluster is a free molecule, whose name gives the bond that breaks after a dash, or as atoms 1 and 2 of its SMILES, and one step's rate isn't a film's etch rate. The functionals' values are def2-TZVPD single points by PySCF 2.15.1, in SMD water unless another continuum is named, on B3LYP-D4's structures, which a learned potential proposed, and with B3LYP-D4's vibrations. Any CCSD(T) is Psi4 1.11's DLPNO, with MP2's correction to the basis limit and ωB97M-V's solvation. The separate reactants are the cluster alone, and the etchant with its waters, each at 1 mol/L but for water, which is pure. Every method's barrier is along the path whose top is the lowest found by ωB97M-V, though it may start from a minimum beside that path, and every method's highest free energy is on that same path, which needn't be the lowest by the other methods. These calculations missed their check against measurements. ωB97M-V's barriers are 13 kJ/mol (17%) off on average for molecules in water, and order 49 of 53 clearly different pairs rightly, but its differences are about as far off as the measured ones are large. Against films' etch rates it's 27 kJ/mol (30%) off for Si, Ge and their compounds, and 44 (54%) too low for metals' oxides. It orders only 24 of 35 clear pairs of films rightly, and wrongly makes nitride faster than silica in dilute HF, and Ge slower than Si in H₂O₂."], "members": [{"member": "Si(OH)₃–OSiH₃", "note": "Associative.", "ωB97M-V": 95.1, "PBE0-D3(BJ)": 88.5, "r²SCAN-D4": 78.2, "LC-ωPBE-D3(BJ)": 93.8, "CCSD(T)": 107.0, "ωB97M-V in C-PCM": 105.2}, {"member": "Si(CH₃)(OH)₂–OSiH₃", "note": "Associative.", "ωB97M-V": 116.5, "PBE0-D3(BJ)": 109.5, "r²SCAN-D4": 99.4, "LC-ωPBE-D3(BJ)": 115.9, "CCSD(T)": 128.1, "ωB97M-V in C-PCM": 124.6}], "agreement": {"margin": 4.0, "all methods": {"on_each_member's_sign": {"agree": 2, "disagree": 0}, "on_each_pair's_order": {"agree": 1, "disagree": 0}}, "PBE0-D3(BJ) against ωB97M-V": {"on_each_member's_sign": {"agree": 2, "disagree": 0}, "on_each_pair's_order": {"agree": 1, "disagree": 0}, "mean_difference": -6.8, "mean_absolute_difference_as_percent_of_the_mean_size": 6.4, "mean_absolute_difference_in_changes_between_members_as_percent_of_their_mean_size": 1.9}, "r²SCAN-D4 against ωB97M-V": {"on_each_member's_sign": {"agree": 2, "disagree": 0}, "on_each_pair's_order": {"agree": 1, "disagree": 0}, "mean_difference": -17.0, "mean_absolute_difference_as_percent_of_the_mean_size": 16.1, "mean_absolute_difference_in_changes_between_members_as_percent_of_their_mean_size": 0.9}, "LC-ωPBE-D3(BJ) against ωB97M-V": {"on_each_member's_sign": {"agree": 2, "disagree": 0}, "on_each_pair's_order": {"agree": 1, "disagree": 0}, "mean_difference": -0.95, "mean_absolute_difference_as_percent_of_the_mean_size": 0.9, "mean_absolute_difference_in_changes_between_members_as_percent_of_their_mean_size": 3.3}, "CCSD(T) against ωB97M-V": {"on_each_member's_sign": {"agree": 2, "disagree": 0}, "on_each_pair's_order": {"agree": 1, "disagree": 0}, "mean_difference": 11.8, "mean_absolute_difference_as_percent_of_the_mean_size": 11.1, "mean_absolute_difference_in_changes_between_members_as_percent_of_their_mean_size": 1.4}, "ωB97M-V in C-PCM against ωB97M-V": {"on_each_member's_sign": {"agree": 2, "disagree": 0}, "on_each_pair's_order": {"agree": 1, "disagree": 0}, "mean_difference": 9.1, "mean_absolute_difference_as_percent_of_the_mean_size": 8.6, "mean_absolute_difference_in_changes_between_members_as_percent_of_their_mean_size": 9.3}}}, {"quantity": "the path's highest free energy above the separate reactants at 25 °C, in kJ/mol", "methods_and_checks": ["Each cluster is a free molecule, whose name gives the bond that breaks after a dash, or as atoms 1 and 2 of its SMILES, and one step's rate isn't a film's etch rate. The functionals' values are def2-TZVPD single points by PySCF 2.15.1, in SMD water unless another continuum is named, on B3LYP-D4's structures, which a learned potential proposed, and with B3LYP-D4's vibrations. Any CCSD(T) is Psi4 1.11's DLPNO, with MP2's correction to the basis limit and ωB97M-V's solvation. The separate reactants are the cluster alone, and the etchant with its waters, each at 1 mol/L but for water, which is pure. Every method's barrier is along the path whose top is the lowest found by ωB97M-V, though it may start from a minimum beside that path, and every method's highest free energy is on that same path, which needn't be the lowest by the other methods. These calculations missed their check against measurements. ωB97M-V's barriers are 13 kJ/mol (17%) off on average for molecules in water, and order 49 of 53 clearly different pairs rightly, but its differences are about as far off as the measured ones are large. Against films' etch rates it's 27 kJ/mol (30%) off for Si, Ge and their compounds, and 44 (54%) too low for metals' oxides. It orders only 24 of 35 clear pairs of films rightly, and wrongly makes nitride faster than silica in dilute HF, and Ge slower than Si in H₂O₂."], "members": [{"member": "Si(OH)₃–OSiH₃", "ωB97M-V": 95.1, "PBE0-D3(BJ)": 88.5, "r²SCAN-D4": 78.2, "LC-ωPBE-D3(BJ)": 93.8, "CCSD(T)": 107.0, "ωB97M-V in C-PCM": 105.2}, {"member": "Si(CH₃)(OH)₂–OSiH₃", "ωB97M-V": 116.5, "PBE0-D3(BJ)": 109.5, "r²SCAN-D4": 99.4, "LC-ωPBE-D3(BJ)": 115.9, "CCSD(T)": 128.1, "ωB97M-V in C-PCM": 124.6}], "agreement": {"margin": 4.0, "all methods": {"on_each_member's_sign": {"agree": 2, "disagree": 0}, "on_each_pair's_order": {"agree": 1, "disagree": 0}}, "PBE0-D3(BJ) against ωB97M-V": {"on_each_member's_sign": {"agree": 2, "disagree": 0}, "on_each_pair's_order": {"agree": 1, "disagree": 0}, "mean_difference": -6.8, "mean_absolute_difference_as_percent_of_the_mean_size": 6.4, "mean_absolute_difference_in_changes_between_members_as_percent_of_their_mean_size": 1.9}, "r²SCAN-D4 against ωB97M-V": {"on_each_member's_sign": {"agree": 2, "disagree": 0}, "on_each_pair's_order": {"agree": 1, "disagree": 0}, "mean_difference": -17.0, "mean_absolute_difference_as_percent_of_the_mean_size": 16.1, "mean_absolute_difference_in_changes_between_members_as_percent_of_their_mean_size": 0.9}, "LC-ωPBE-D3(BJ) against ωB97M-V": {"on_each_member's_sign": {"agree": 2, "disagree": 0}, "on_each_pair's_order": {"agree": 1, "disagree": 0}, "mean_difference": -0.95, "mean_absolute_difference_as_percent_of_the_mean_size": 0.9, "mean_absolute_difference_in_changes_between_members_as_percent_of_their_mean_size": 3.3}, "CCSD(T) against ωB97M-V": {"on_each_member's_sign": {"agree": 2, "disagree": 0}, "on_each_pair's_order": {"agree": 1, "disagree": 0}, "mean_difference": 11.8, "mean_absolute_difference_as_percent_of_the_mean_size": 11.1, "mean_absolute_difference_in_changes_between_members_as_percent_of_their_mean_size": 1.4}, "ωB97M-V in C-PCM against ωB97M-V": {"on_each_member's_sign": {"agree": 2, "disagree": 0}, "on_each_pair's_order": {"agree": 1, "disagree": 0}, "mean_difference": 9.1, "mean_absolute_difference_as_percent_of_the_mean_size": 8.6, "mean_absolute_difference_in_changes_between_members_as_percent_of_their_mean_size": 9.3}}}, {"quantity": "the free energy of the whole reaction with the neutral reagent, between separate molecules with no explicit water at 25 °C, in kJ/mol", "methods_and_checks": ["Each cluster is a free molecule, whose name gives the bond that breaks after a dash, or as atoms 1 and 2 of its SMILES, and one step's rate isn't a film's etch rate. The functionals' values are def2-TZVPD single points by PySCF 2.15.1, in SMD water unless another continuum is named, on B3LYP-D4's structures, which a learned potential proposed, and with B3LYP-D4's vibrations. Any CCSD(T) is Psi4 1.11's DLPNO, with MP2's correction to the basis limit and ωB97M-V's solvation. The separate reactants are the cluster alone, and the etchant with its waters, each at 1 mol/L but for water, which is pure.", "Against eight measured equilibria, ωB97M-V's net reactions are 28 kJ/mol (109%) too favourable for the four in which HF replaces a borate's OH, and 6 (47%) off on average for the rest."], "members": [{"member": "Si(OH)₃–OSiH₃", "ωB97M-V": 4.7, "PBE0-D3(BJ)": 5.0, "r²SCAN-D4": 3.9, "LC-ωPBE-D3(BJ)": 6.6, "CCSD(T)": 7.1, "ωB97M-V in C-PCM": 5.4}, {"member": "Si(CH₃)(OH)₂–OSiH₃", "ωB97M-V": 4.8, "PBE0-D3(BJ)": 5.0, "r²SCAN-D4": 4.0, "LC-ωPBE-D3(BJ)": 6.6, "CCSD(T)": 6.9, "ωB97M-V in C-PCM": 5.6}], "agreement": {"margin": 4.0, "all methods": {"on_each_member's_sign": {"agree": 0, "disagree": 0, "too_close_to_tell": 2}, "on_each_pair's_order": {"agree": 0, "disagree": 0, "too_close_to_tell": 1}}, "PBE0-D3(BJ) against ωB97M-V": {"on_each_member's_sign": {"agree": 2, "disagree": 0}, "on_each_pair's_order": {"agree": 0, "disagree": 0, "too_close_to_tell": 1}, "mean_difference": 0.25, "mean_absolute_difference_as_percent_of_the_mean_size": 5.3, "mean_absolute_difference_in_changes_between_members_as_percent_of_their_mean_size": null}, "r²SCAN-D4 against ωB97M-V": {"on_each_member's_sign": {"agree": 0, "disagree": 0, "too_close_to_tell": 2}, "on_each_pair's_order": {"agree": 0, "disagree": 0, "too_close_to_tell": 1}, "mean_difference": -0.8, "mean_absolute_difference_as_percent_of_the_mean_size": 16.8, "mean_absolute_difference_in_changes_between_members_as_percent_of_their_mean_size": null}, "LC-ωPBE-D3(BJ) against ωB97M-V": {"on_each_member's_sign": {"agree": 2, "disagree": 0}, "on_each_pair's_order": {"agree": 0, "disagree": 0, "too_close_to_tell": 1}, "mean_difference": 1.85, "mean_absolute_difference_as_percent_of_the_mean_size": 38.9, "mean_absolute_difference_in_changes_between_members_as_percent_of_their_mean_size": null}, "CCSD(T) against ωB97M-V": {"on_each_member's_sign": {"agree": 2, "disagree": 0}, "on_each_pair's_order": {"agree": 0, "disagree": 0, "too_close_to_tell": 1}, "mean_difference": 2.25, "mean_absolute_difference_as_percent_of_the_mean_size": 47.4, "mean_absolute_difference_in_changes_between_members_as_percent_of_their_mean_size": null}, "ωB97M-V in C-PCM against ωB97M-V": {"on_each_member's_sign": {"agree": 2, "disagree": 0}, "on_each_pair's_order": {"agree": 0, "disagree": 0, "too_close_to_tell": 1}, "mean_difference": 0.75, "mean_absolute_difference_as_percent_of_the_mean_size": 15.8, "mean_absolute_difference_in_changes_between_members_as_percent_of_their_mean_size": null}}}]}